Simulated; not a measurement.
{"formula": "C7H8AgN3O4", "space_group": "P-1", "property": "orbital make-up of the electronic states", "method": {"name": "r²SCAN+rVV10, with Löwdin's projections of the states", "program": "our DFT code", "known_error": "In our tests on 61 crystals, our DFT code and VASP agreed within 0.05 eV on a centre and 1 point on a share nine times in ten, but another choice of orbitals often changes a share by 10 to 60% of itself, and typically moves a centre by 0.1 eV, or by 0.3 for an early metal's d and 0.7 for a metal's p."}, "notes": ["Our DFT code projects the states on free atoms' orbitals, made orthogonal by Löwdin's method, and our own script averages over energy, so counts and shares are approximate.", "A shell's centre is the mean energy of the middle 80% of its filled states, over all its element's atoms, and its marks are the means around their 10% and 90% points. Its count includes its share of the bonds, so a formally empty shell has one too.", "Energies are from the valence-band top, and states are counted down to −12 eV. A shell may have gaps between its marks, so its centre is a mean and needn't be a level. Weight in a distant band can pull a mark far out, and the centre too.", "The shares of the highest filled and the lowest empty state are means over any states that are degenerate with them. Those within 0.3 eV can differ, since a flatter band nearby can outweigh that state.", "The rest of the states lies in shells that aren't named, such as most elements' outer s, or in no orbital, as between the atoms. Most metals' empty p shells aren't projected on, so their neighbours' counts and shares take in part of that weight.", "The remaining notes are on the crystal's structure and ground state.", "r²SCAN+rVV10 puts Cu's and Ag's filled d levels too high, so such a compound's gap is typically 0.6 to 1.1 eV too narrow, and can close."], "caution": "Some of these results are doubtful; see the notes after them.", "structure": {"cell": {"a": 7.805, "b": 7.908, "c": 8.685, "alpha": 106.73, "beta": 113.23, "gamma": 101.25}, "sites": [["Ag", "2i", 0.1801, 0.3503, 0.4396], ["C", "2i", 0.04, 0.4144, 0.7111], ["C", "2i", 0.1246, 0.6922, 0.9501], ["C", "2i", 0.1832, 0.3608, 0.8237], ["C", "2i", 0.2272, 0.1948, 0.7443], ["C", "2i", 0.268, 0.0629, 0.8343], ["C", "2i", 0.2594, 0.6436, 0.0743], ["C", "2i", 0.2893, 0.4756, 0.0112], ["O", "2i", 0.2753, 0.0183, 0.5226], ["O", "2i", 0.3536, 0.1066, 0.2734], ["O", "2i", 0.399, 0.6974, 0.7159], ["O", "2i", 0.4301, 0.6543, 0.4715], ["N", "2i", 0.0137, 0.5776, 0.772], ["N", "2i", 0.2343, 0.1755, 0.5944], ["N", "2i", 0.5103, 0.2523, 0.3625], ["H", "2i", 0.0613, 0.6798, 0.4313], ["H", "2i", 0.1488, 0.9246, 0.7467], ["H", "2i", 0.1033, 0.8256, 0.9939], ["H", "2i", 0.3056, 0.0423, 0.4281], ["H", "2i", 0.4055, 1.0395, 0.8474], ["H", "2i", 0.2762, 0.1123, 0.9683], ["H", "2i", 0.3418, 0.7371, 0.2182], ["H", "2i", 0.3975, 0.4365, 0.1053]], "relaxed_in": "r²SCAN+rVV10", "starting_structure": "a measured one from the Crystallography Open Database"}, "values": {"filled_shells": {"Ag 4d": {"electrons_per_atom": 9.8, "centre_eV": -1.91, "lower_mark_eV": -3.5, "upper_mark_eV": -0.5}, "C 2p": {"electrons_per_atom": 2.8, "centre_eV": -5.3, "lower_mark_eV": -9.9, "upper_mark_eV": -1.7}, "O 2p": {"electrons_per_atom": 4.5, "centre_eV": -3.93, "lower_mark_eV": -8.7, "upper_mark_eV": -0.8}, "N 2p": {"electrons_per_atom": 2.9, "centre_eV": -5.84, "lower_mark_eV": -9.3, "upper_mark_eV": -1.3}, "H 1s": {"electrons_per_atom": 0.6, "centre_eV": -5.94, "lower_mark_eV": -10.1, "upper_mark_eV": -3.5}}, "shares_within_0.3_eV_of_the_valence_band_top_percent": {"Ag 4d": 43, "N 2p": 17, "O 2p": 13, "C 2p": 12, "H 1s": 2, "the rest": 13}, "shares_within_0.3_eV_of_the_conduction_band_bottom_percent": {"C 2p": 64, "N 2p": 24, "O 2p": 4, "H 1s": 2, "Ag 4d": 1, "the rest": 5}, "shares_of_the_highest_filled_state_percent": {"Ag 4d": 41, "N 2p": 19, "C 2p": 14, "O 2p": 11, "H 1s": 2, "the rest": 12}, "shares_of_the_lowest_empty_state_percent": {"C 2p": 63, "N 2p": 25, "O 2p": 3, "H 1s": 2, "Ag 4d": 1, "the rest": 6}}, "ground_state": {"method": "r²SCAN+rVV10", "program": "our DFT code", "energy_above_hull_meV_per_atom": 460, "magnetic_order": "none"}, "notes_on_the_results": {"notes": ["What a shell has below the lowest energy that is counted, as in the 2s bands of N, O and F, is left out, so its count can be short. That limit may run through a band here, so the marks and centres of H 1s may depend on it.", "The remaining notes are on the crystal's structure and ground state.", "Its volume ends 6% smaller than in the measured structure from which it began. The calculation leaves out thermal and zero-point expansion."]}, "run_times": {"this_property": ["Our DFT code, r²SCAN+rVV10 single point with density of states (46 atoms, 4×4×4 k-mesh, 576-point k-mesh for the density of states): 4.1 min on 16 vCPUs (Intel Xeon)."]}}